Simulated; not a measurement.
{"formula": "PuCl2F", "space_group": "R3m", "property": "relaxed structure and formation energy", "method": {"name": "r²SCAN+rVV10", "program": "dft", "known_error": "On compounds of Pa to Cm in our tests, with or without rVV10, it missed over 50 measured formation enthalpies by 0.07 to 0.08 eV per atom and 147 volumes by 2.2% on average."}, "notes": ["A learned potential took the relaxation's first steps, and DFT finished it. No distortion of lower symmetry was looked for, except any that an order of spins or orbitals brings, so the crystal may be unstable against one.", "The hull is built from a list of measured and predicted phases of these elements, in the same method. Most of those were relaxed by a learned potential and then loosely by DFT, which in a few left the potential's cell as it was.", "In our tests the cohesive energies of Th to Cm missed by up to 1 eV per atom.", "The density takes Pu's mass number as 244.", "A label such as Cl1 counts that element's sites, in the structure's order.", "The formation energy is relative to distorted δ-Pu (not its usual form, antiferromagnetic in r²SCAN+rVV10, unlike the real metal), Cl₂ molecules and F₂ molecules.", "Our list of phases has no other structure of this formula, so none was compared.", "A partly filled 5f shell has several states in r²SCAN, and a calculation can end in one that is up to 0.1 eV per atom above the lowest, with another gap and another ranking of the magnetic orders.", "The moments on plutonium are the spins alone, without the orbital moment, which opposes the spin and is usually as large or larger. The real moments on plutonium, and their order, may be quite different, or they may vanish. With five 5f electrons plutonium's real moment is about 1 μB at most, and with six it is zero, so a larger spin here doesn't mean a larger real moment.", "Plutonium has no stable isotope, so this crystal is radioactive.", "Whether the band gap is direct is left open, since the calculated cell, of 8 atoms, is nearly 2 copies of a smaller one, whose bands it folds together. r²SCAN puts the filled 5f levels of plutonium too high and the empty ones too low, so the real gap may be much wider than r²SCAN's, as it was by 1.5 to 2 eV in our tests of three dioxides.", "r²SCAN+rVV10 can choose the wrong magnetic order, or give one to a crystal that really has none."], "caution": "Some of these results are doubtful; see the notes after them.", "structure": {"cell": {"a": 4.078, "c": 18.946}, "sites": [["Pu", "3a", 0, 0, 0], ["Cl", "3a", 0, 0, 0.24], ["Cl", "3a", 0, 0, 0.4249], ["F", "3a", 0, 0, 0.665]], "relaxed_in": "r²SCAN+rVV10", "before_relaxation": {"source": "a calculated one from the Alexandria database", "space_group": "R3m", "cell": {"a": 4.093, "c": 20.972}, "sites": [["Pu", "3a", 0, 0, 0], ["Cl", "3a", 0, 0, 0.2484], ["Cl", "3a", 0, 0, 0.4173], ["F", "3a", 0, 0, 0.6656]]}}, "values": {"formation_energy_eV_per_atom": -3.04, "energy_above_hull_meV_per_atom": 43, "cohesive_energy_eV_per_atom": 4.84, "band_gap_eV": 0.66, "density_g_per_cm3": 6.1, "volume_Å3_per_atom": 22.74, "magnetic_order": "ferromagnetic", "kind_of_order_is_decided_in_this_method": false, "net_moment_μB_per_formula_unit": 5.0, "dimensions_of_bonding": 2, "is_polar": true, "nearest_neighbours_Å": {"Pu–F": 2.35, "Pu–Cl": 2.92, "Cl–F": 2.93}, "neighbours": {"Pu": "3 F at 2.35 Å and 6 Cl (3 at 2.92 and 3 at 2.94 Å)", "Cl1": "3 F at 2.93 Å and 3 Pu at 2.94 Å", "Cl2": "3 Pu at 2.92 Å", "F": "3 Pu at 2.35 Å"}, "lowest_mixture_of_other_formulas": [{"formula": "PuCl3", "space_group": "P6_3/m", "share_of_atoms": 0.667, "formation_energy_eV_per_atom": -2.514, "structure_is_from": "the Materials Project"}, {"formula": "PuF3", "space_group": "P6_3cm", "share_of_atoms": 0.333, "formation_energy_eV_per_atom": -4.221, "structure_is_by_analogy": true}], "energy_above_that_mixture_meV_per_atom": 43}, "notes_on_the_results": {"notes": ["Through its 6 Cl and 3 F, Pu shares faces with 6 Pu.", "The strongest bonds, judged by their lengths, form layers, and the shortest contact between those is Cl–Cl at 3.67 Å.", "The magnetic order is undecided, since an order that lay near or below parallel spins in rougher runs has no final run on this structure.", "A distortion to a lower symmetry strains the crystal by up to 0.3% and shifts atoms by up to 0.01 Å, which is averaged out in the structure that is given.", "A further run with spin–orbit coupling isn't counted, since we couldn't show that it has the same state of the electrons.", "The bands are those of the cell of 8 atoms that gives the energy. It is made of copies or near copies of a smaller one, of 4 atoms, but a fresh run in that ended 5.8 meV per atom higher, with a gap of 0.53 eV on its own k-mesh. Such a difference can come from another state of the electrons, from a slight distortion that is lost, or from the k-mesh.", "A further start on the same structure and k-points, with the DFT code's light search for a lower state, ended at the same energy. That search tries few states, and is no full test of this one's stability, so there may be a lower one, with other bands."]}, "run_times": {"relaxation_and_ground_state": ["The learned potential PET-OMat, first guess at the structure, which DFT may not use (4 atoms): 10 s on 4 vCPUs (AMD EPYC).", "r²SCAN+rVV10 single point, 17 runs (spin-polarised): from 30 s (8 atoms, 98 k-points, light settings) to 7.2 min (4 atoms, 405 k-points) on 4 vCPUs (Intel Xeon), summing to 29 min.", "r²SCAN+rVV10 single point, 4 runs (spin-polarised, light settings): from 15 s (8 atoms, 128 k-points) to 1.7 min (16 atoms, 64 k-points) on 16 vCPUs, summing to 3.6 min.", "r²SCAN+rVV10 relaxation, 8 runs (spin-polarised): from 28 s (4 atoms, 500 k-points, 2 steps) to 11 min (8 atoms, 225 k-points, 11 steps) on 16 vCPUs (Intel Xeon), summing to 37 min.", "r²SCAN+rVV10 relaxation, with its SCF unconverged (8 atoms, 108 k-points, spin-polarised): 2.5 min on 16 vCPUs (Intel Xeon).", "r²SCAN+rVV10 single point with band energies, 6 runs (spin-polarised): from 3.7 min (4 atoms, 120 k-points, bands at 19 k-points) to 25 min (8 atoms, 225 k-points, bands at 227 k-points) on 4 vCPUs (Intel Xeon), summing to 68 min.", "r²SCAN+rVV10 single point with band energies (8 atoms, 225 k-points, bands at 227 k-points, spin-polarised): 5.5 min on 16 vCPUs (Intel Xeon).", "r²SCAN+rVV10+SOC single point with band energies (4 atoms, 120 k-points, bands at 19 k-points): 11 min on 4 vCPUs (Intel Xeon).", "r²SCAN+rVV10+SOC single point with band energies (4 atoms, 120 k-points, with a search for the band edges over many further k-points): 3.6 min on 16 vCPUs (Intel Xeon).", "r²SCAN+rVV10 single point with a light search for a lower state (8 atoms, 225 k-points, spin-polarised): 83 s on 16 vCPUs (Intel Xeon).", "Together these used 22 vCPU-hours."]}}